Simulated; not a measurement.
{"material": "amorphous SiO₂/largely crystalline HfO₂ with an oxide layer of Ti", "family": "dipole layers between amorphous silica and largely crystalline hafnia", "design": {"dopant": "Ti", "codopant": null, "share": 50}, "added_cations_1e14_per_cm2": {"Ti": 7.26}, "method": "Learned potentials made this structure. NEP89 quenched the two films, and PET-MAD relaxed them, and then, with every mass set to 25 u, melted the middle of the stack at 5000 K, held it at 3200 K for 4.5 ps, cooled it to 1400 K in 9 ps and then to 100 K, and relaxed it. r²SCAN at 500 eV (PAW, Γ point, dipole correction) then relaxed it for up to 12 steps, towards 0.12 eV/Å. Atoms tagged 0 stayed where the potentials put them, and those tagged 2 moved as one body. The undoped stacks' and crystalline oxides' values were calculated beforehand in the DFT code, with the same PAW files. A threshold shift is the vacuum step of a blank, which is the same stack with a layer of HfO₂, less this stack's.", "check_against_measurements": "This method missed its check: for six elements, differences between mean shifts were 0.32 V off, where 0.25 was allowed and predicting no change gives 0.44. That supports a large change's direction, and not its size. The other quantities are unchecked. Measured with Ti alone, in other stacks: about +0.25 V for 1 nm of its oxide (Maeng et al., Applied Physics Letters 96, 082905, 2010).", "limits": "There is no silicon channel, gate metal or fixed charge, and the layer was put at the interface by hand. The potentials have no explicit long-range electrostatics. PET-MAD's energies favour large dipoles more than r²SCAN's do, so it probably exaggerates differences between layers. The slab's free faces can set its gap. The melt's height is fixed by an assumed volume for each oxide, which the added thickness mostly repeats.", "note": "This is one small glass. Its step scatters from glass to glass by 0.6 to 1.2 V, depending on the layer, so only the mean of many is a prediction. A state's shares are as the DFT code divides it among the atoms, and another division would give other shares.", "zero_of_the_shifts": "The blank only adds HfO₂ to HfO₂, which should shift nothing, yet its vacuum step lies 0.26 ± 0.05 V from that of the stack with no layer, for an unknown cause. So the zero of these shifts is unsure by about that much, and those from the blank were mostly more negative than the measured ones. This layer's mean shift is negative from the blank and positive from the stack with no layer, so the calculation doesn't show which way it moves a threshold.", "threshold_shift_of_all_cells_V": {"mean": -0.029, "standard_error": 0.062, "cells": 127, "mean_from_the_stack_with_no_layer": 0.234}, "r2SCAN": {"vacuum_step_hafnia_less_silica_eV": -2.054, "slab_gap_eV": 3.249, "highest_filled_state_shares": {"O": 0.94, "Si": 0.02, "Hf": 0.02, "Ti": 0.02}, "lowest_empty_state_shares": {"O": 0.22, "Si": 0.0, "Hf": 0.05, "Ti": 0.73}, "threshold_shift_V": 0.379, "largest_force_left_eV_per_angstrom": 2.224, "dopants": {"Ti": {"effective_coordination_number": 4.43, "oxygen_bond_angstrom": 1.874, "share_of_its_oxygens_on_Si": 0.12, "share_of_its_oxygens_on_Hf": 0.85}}, "Si_O_Si_bridges": 44, "oxygens_on_one_Si": 8, "O_O_bonds": 0}, "structure_from_the_learned_potentials": {"cell_angstrom": [10.5, 10.5, 29.0], "elements": "O O O Si O O O Si Si Si O O O O Si O O O O O O O O O O Si Si O O O Si Si O Si O O Si O O O Si Si Si O Si O O Si O O O O O O O O Si O Si O O Si Si O Si O Si Si O Si O O O Hf O O Hf O O Hf O O O Hf O O Hf Hf Hf O O Hf Hf O O O Hf Hf O O O O O O O Hf O Hf Hf Hf O O O O O O O Hf O O Hf O O Hf O Hf O O O Hf Hf O Hf O O O O O O O O Hf Hf O O O O Ti O O O O O O O Ti Ti O Ti O Ti O O Ti Ti O O Ti", "tags": "100111011010110110000010100110101110001000001010011100100010110000110111221221111112122221112211212222122111121212221111221121111111212112222121111111111111111111111111", "positions_angstrom": [[7.596, 7.734, 15.443], [8.244, 7.063, 5.166], [1.873, 1.411, 6.986], [2.15, 4.464, 10.537], [0.152, 6.708, 13.267], [2.197, 6.033, 10.123], [1.326, 9.439, 7.255], [8.268, 6.108, 11.135], [10.424, 2.982, 9.462], [7.905, 9.722, 8.462], [9.669, 9.095, 13.343], [9.821, 8.393, 6.445], [9.15, 4.886, 11.718], [3.591, 8.018, 11.698], [4.308, 3.884, 6.375], [10.174, 3.362, 13.604], [5.904, 3.053, 10.018], [9.495, 9.501, 8.792], [7.973, 9.884, 5.251], [5.726, 4.216, 5.652], [7.394, 2.097, 5.519], [3.8, 10.243, 7.48], [7.117, 1.288, 11.508], [7.485, 3.846, 7.568], [7.675, 5.85, 9.613], [7.238, 3.66, 5.955], [0.405, 1.994, 6.735], [1.472, 3.441, 9.467], [7.02, 6.232, 12.164], [1.698, 5.361, 7.722], [4.3, 0.505, 12.47], [2.68, 9.256, 8.102], [9.169, 7.45, 11.218], [2.499, 9.158, 11.285], [10.103, 2.524, 10.991], [7.784, 0.582, 7.581], [1.443, 4.853, 6.191], [3.001, 4.612, 5.68], [4.884, 5.416, 13.306], [8.394, 4.509, 5.177], [8.338, 4.94, 8.426], [3.43, 1.327, 7.375], [1.965, 6.646, 8.661], [0.536, 7.417, 8.718], [6.693, 10.226, 11.271], [4.382, 4.26, 7.979], [9.512, 4.26, 9.253], [0.031, 8.687, 7.847], [7.431, 8.528, 7.423], [2.507, 9.573, 9.699], [2.776, 10.496, 12.232], [4.931, 0.183, 13.971], [0.649, 3.451, 6.098], [0.347, 5.81, 5.388], [7.098, 9.704, 9.812], [4.195, 2.248, 6.288], [9.213, 5.822, 5.703], [9.158, 5.789, 7.33], [6.479, 5.102, 13.221], [9.852, 1.128, 5.855], [10.19, 6.018, 16.298], [10.244, 3.772, 12.077], [8.248, 0.815, 6.027], [3.086, 7.684, 8.042], [8.273, 8.459, 6.008], [10.147, 2.132, 8.13], [10.238, 7.982, 12.329], [4.463, 3.306, 9.313], [3.798, 1.894, 8.847], [6.085, 2.542, 11.567], [1.013, 8.612, 11.572], [7.159, 9.304, 12.477], [8.929, 0.982, 21.558], [5.005, 9.818, 22.259], [2.273, 9.456, 19.347], [3.731, 2.676, 23.456], [5.204, 6.139, 21.946], [0.581, 8.541, 15.651], [9.236, 7.886, 21.1], [2.635, 4.506, 19.684], [1.91, 2.472, 19.955], [8.772, 3.73, 21.236], [4.5, 0.722, 17.953], [2.624, 7.701, 23.202], [1.583, 6.357, 20.096], [0.837, 4.352, 21.763], [5.098, 2.606, 21.916], [7.558, 0.939, 23.094], [0.167, 6.348, 21.746], [5.077, 10.217, 11.285], [7.581, 9.314, 18.837], [6.947, 9.377, 14.434], [2.384, 4.354, 23.065], [3.185, 9.656, 23.651], [8.514, 4.296, 17.11], [9.566, 2.1, 18.881], [10.266, 2.55, 22.023], [0.453, 6.332, 18.219], [5.804, 8.087, 22.748], [6.653, 5.926, 23.443], [3.591, 4.259, 21.42], [6.119, 4.324, 21.539], [9.957, 10.439, 16.996], [8.518, 9.46, 23.056], [0.93, 8.296, 22.293], [8.675, 3.938, 19.112], [2.061, 4.738, 15.226], [3.154, 0.851, 19.512], [8.101, 7.389, 19.228], [7.78, 7.56, 22.617], [2.869, 9.881, 16.231], [8.927, 2.609, 23.575], [5.325, 7.959, 14.371], [1.254, 2.684, 23.628], [1.355, 6.11, 23.507], [0.908, 0.693, 22.087], [1.806, 0.978, 17.931], [1.133, 2.754, 14.795], [4.834, 9.627, 19.989], [6.896, 6.942, 20.841], [10.016, 9.789, 21.494], [3.658, 7.729, 21.544], [7.266, 6.519, 17.579], [1.322, 9.445, 17.402], [5.942, 10.496, 23.834], [5.726, 7.332, 16.322], [7.276, 5.171, 14.649], [10.078, 10.154, 19.578], [5.141, 2.776, 16.56], [3.496, 7.784, 19.397], [1.117, 6.657, 14.928], [2.823, 7.283, 14.251], [7.691, 4.252, 22.941], [0.692, 0.824, 14.527], [6.222, 0.877, 21.529], [2.109, 7.406, 17.727], [7.029, 1.075, 18.238], [6.452, 2.691, 23.424], [9.083, 5.985, 22.953], [3.608, 0.879, 21.58], [3.81, 5.967, 23.465], [4.188, 0.724, 15.839], [2.484, 1.075, 23.227], [4.619, 2.422, 19.78], [0.609, 4.313, 18.765], [0.339, 2.842, 16.529], [6.76, 3.757, 18.977], [5.757, 2.458, 18.275], [9.345, 5.798, 19.642], [5.835, 9.72, 16.341], [6.698, 3.645, 12.551], [9.892, 7.938, 18.334], [3.116, 2.33, 15.16], [4.177, 5.924, 19.704], [8.307, 0.16, 14.988], [8.895, 0.282, 18.389], [10.023, 10.049, 14.881], [4.656, 5.658, 16.228], [3.688, 4.129, 16.132], [4.636, 2.069, 12.187], [4.197, 7.144, 13.207], [1.309, 4.317, 11.904], [2.992, 3.944, 17.784], [0.791, 2.499, 18.202], [8.303, 5.71, 16.102], [5.018, 8.095, 18.064], [3.684, 4.015, 10.541], [5.835, 9.879, 18.325]]}, "structure_after_r2SCAN": {"cell_angstrom": [10.5, 10.5, 29.0], "elements": "O O O Si O O O Si Si Si O O O O Si O O O O O O O O O O Si Si O O O Si Si O Si O O Si O O O Si Si Si O Si O O Si O O O O O O O O Si O Si O O Si Si O Si O Si Si O Si O O O Hf O O Hf O O Hf O O O Hf O O Hf Hf Hf O O Hf Hf O O O Hf Hf O O O O O O O Hf O Hf Hf Hf O O O O O O O Hf O O Hf O O Hf O Hf O O O Hf Hf O Hf O O O O O O O O Hf Hf O O O O Ti O O O O O O O Ti Ti O Ti O Ti O O Ti Ti O O Ti", "tags": "100111011010110110000010100110101110001000001010011100100010110000110111221221111112122221112211212222122111121212221111221121111111212112222121111111111111111111111111", "positions_angstrom": [[7.224, 7.782, 15.512], [8.244, 7.063, 5.166], [1.873, 1.411, 6.986], [2.11, 4.452, 10.539], [0.095, 6.809, 13.16], [2.169, 6.022, 10.126], [1.326, 9.439, 7.255], [8.151, 6.083, 11.12], [10.409, 2.988, 9.445], [7.905, 9.722, 8.462], [9.426, 9.163, 13.173], [9.821, 8.393, 6.445], [9.071, 4.897, 11.696], [3.325, 8.058, 11.763], [4.308, 3.884, 6.375], [9.964, 3.319, 13.53], [5.873, 3.057, 10.054], [9.495, 9.501, 8.792], [7.973, 9.884, 5.251], [5.726, 4.216, 5.652], [7.394, 2.097, 5.519], [3.8, 10.243, 7.48], [7.01, 1.249, 11.558], [7.485, 3.846, 7.568], [7.592, 5.797, 9.598], [7.238, 3.66, 5.955], [0.405, 1.994, 6.735], [1.462, 3.422, 9.468], [6.918, 6.19, 12.171], [1.698, 5.361, 7.722], [4.14, 0.525, 12.406], [2.68, 9.256, 8.102], [9.005, 7.455, 11.148], [2.312, 9.23, 11.252], [10.033, 2.518, 10.955], [7.784, 0.582, 7.581], [1.443, 4.853, 6.191], [3.001, 4.612, 5.68], [4.664, 5.348, 13.138], [8.394, 4.509, 5.177], [8.338, 4.94, 8.426], [3.43, 1.327, 7.375], [1.965, 6.646, 8.661], [0.536, 7.417, 8.718], [6.557, 10.205, 11.26], [4.382, 4.26, 7.979], [9.543, 4.298, 9.238], [0.031, 8.687, 7.847], [7.431, 8.528, 7.423], [2.461, 9.607, 9.678], [2.602, 10.581, 12.166], [4.647, 0.131, 13.951], [0.649, 3.451, 6.098], [0.347, 5.81, 5.388], [7.081, 9.718, 9.821], [4.195, 2.248, 6.288], [9.213, 5.822, 5.703], [9.158, 5.789, 7.33], [6.274, 5.094, 13.197], [9.852, 1.128, 5.855], [9.696, 6.011, 15.977], [10.155, 3.77, 12.026], [8.248, 0.815, 6.027], [3.086, 7.684, 8.042], [8.273, 8.459, 6.008], [10.147, 2.132, 8.13], [10.076, 8.04, 12.221], [4.442, 3.312, 9.318], [3.798, 1.894, 8.847], [6.014, 2.53, 11.599], [0.799, 8.742, 11.443], [6.875, 9.272, 12.513], [8.19, 0.744, 21.583], [4.267, 9.58, 22.284], [1.634, 9.261, 19.277], [2.993, 2.438, 23.481], [4.466, 5.901, 21.971], [0.101, 8.484, 15.511], [8.474, 7.693, 21.123], [2.012, 4.278, 19.66], [1.283, 2.208, 19.924], [8.025, 3.471, 21.272], [3.897, 0.494, 17.958], [1.886, 7.463, 23.227], [0.96, 6.161, 19.952], [0.098, 4.114, 21.788], [4.36, 2.368, 21.941], [6.82, 0.701, 23.119], [-0.571, 6.11, 21.771], [4.931, 10.246, 11.221], [6.889, 8.989, 18.906], [6.433, 9.415, 14.433], [1.646, 4.116, 23.09], [2.447, 9.418, 23.676], [8.368, 5.036, 17.706], [8.889, 1.844, 18.869], [9.528, 2.312, 22.048], [-0.367, 5.955, 18.104], [5.066, 7.849, 22.772], [5.915, 5.688, 23.468], [2.852, 4.021, 21.445], [5.381, 4.086, 21.564], [9.407, 10.214, 17.049], [7.78, 9.222, 23.081], [0.192, 8.058, 22.318], [8.15, 3.73, 19.226], [1.611, 4.62, 15.303], [2.535, 0.629, 19.499], [7.397, 7.03, 19.244], [7.041, 7.322, 22.642], [2.386, 9.738, 16.129], [8.189, 2.371, 23.6], [5.103, 7.786, 14.232], [0.515, 2.446, 23.653], [0.617, 5.872, 23.532], [0.17, 0.455, 22.112], [1.264, 0.801, 17.854], [0.674, 2.694, 14.913], [4.186, 9.387, 20.027], [6.176, 6.656, 20.877], [9.278, 9.551, 21.519], [2.92, 7.491, 21.569], [6.388, 6.559, 17.505], [0.837, 9.276, 17.268], [5.204, 10.258, 23.858], [5.001, 7.26, 16.278], [6.925, 5.222, 14.72], [9.386, 9.875, 19.607], [4.667, 2.502, 16.574], [2.648, 7.464, 19.376], [0.825, 6.619, 14.933], [2.662, 7.148, 14.465], [6.952, 4.014, 22.966], [0.271, 0.76, 14.62], [5.483, 0.639, 21.554], [1.332, 7.174, 17.582], [6.393, 0.769, 18.316], [5.714, 2.453, 23.449], [8.345, 5.747, 22.978], [2.87, 0.641, 21.605], [3.071, 5.729, 23.49], [3.732, 0.579, 15.835], [1.746, 0.837, 23.252], [4.007, 2.205, 19.8], [0.026, 4.01, 18.844], [-0.286, 2.749, 16.581], [6.265, 3.537, 18.818], [5.188, 2.195, 18.315], [8.799, 5.577, 19.962], [5.269, 9.537, 16.318], [6.612, 3.617, 12.618], [9.056, 7.548, 18.211], [2.649, 2.207, 15.162], [3.555, 5.713, 19.744], [7.871, 0.107, 14.95], [8.24, -0.042, 18.388], [9.582, 9.986, 14.779], [4.176, 5.467, 16.118], [3.232, 3.94, 16.155], [4.548, 2.077, 12.204], [3.862, 7.024, 13.178], [1.221, 4.319, 11.888], [2.565, 3.789, 17.809], [0.13, 2.197, 18.22], [7.827, 6.082, 16.061], [4.086, 7.979, 17.939], [3.648, 4.016, 10.544], [5.142, 9.585, 18.427]]}, "run_times": ["melt and quench of 2 cells with the learned potential PET-MAD, 64 runs (168 atoms): 2,288 to 5,323 s each on 4 vCPUs (AMD EPYC, Intel Xeon).", "r²SCAN relaxation, 128 runs (168 atoms): 71 to 881 s each on 16 vCPUs (AMD EPYC, Intel Xeon).", "HSE06 single point, 4 runs (168 atoms): 429 to 846 s each on 16 vCPUs (AMD EPYC, Intel Xeon)."]}